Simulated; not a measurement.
{"formula": "PtS2", "space_group": "P-3m1", "property": "point defect", "of": {"defect": "Cl on S's site"}, "method": {"name": "DD-RSH-CAM supercell at one k-point, with the atoms held where r²SCAN+rVV10 left them after a search in PBEsol, and corrected for its size", "program": "VASP 6.6.1, with our DFT code for the band gap and the permittivities, our DFT code for the step to the valence-band top, and pydefect 0.10.1 for the correction", "known_error": "Seventeen donors' levels were 0.19 eV from measured ones on average, but the six deeper than 0.1 eV were 0.4 off and the worst 1.7. Any check of this hybrid's levels against measurement, here or in the notes, used r²SCAN's step from the supercell's highest filled level to the valence-band top. None was repeated with the hybrid's own step, which is used here. That step is calculated in our DFT code, and is taken to be the same in VASP."}, "notes": ["Charges from +1 to −3 were calculated, in a supercell of 54 atoms whose images lie 10.7 Å apart. There, at one mean-value k-point, away from Γ, VASP relaxed 15 defect structures with PBEsol, and then, with r²SCAN+rVV10, the best at each charge that the defect held. A relaxation stops, often at its first step in the second functional, once it is predicted to gain under 4 meV more in the first or 8 meV in the second, and that gain is counted. One that runs out of steps may have up to 50 meV left. The size correction (after Kumagai and Oba) uses a static permittivity of 9.9 to 19.4 by axis.", "Each charge's spin was chosen in PBEsol, at a k-point that splits degenerate levels, so a higher one may be the true one. Only the nearest neighbours are listed, so longer bonds may be left out."], "caution": "Some of these results are doubtful; see the notes after them.", "structure": {"cell": {"a": 3.552, "c": 5.127}, "sites": [["Pt", "1a", 0, 0, 0], ["S", "2d", "1/3", "2/3", 0.2391]], "relaxed_in": "r²SCAN+rVV10", "starting_structure": "a measured one from the Crystallography Open Database"}, "values": {"host_band_gap_eV": 1.07, "stable_charges": [1, 0], "further_charges_may_be_stable": true, "transition_levels": [{"charges": "+1/0", "above_valence_band_eV": 0.59, "below_conduction_band_eV": 0.49}]}, "ground_state": {"method": "r²SCAN+rVV10", "program": "our DFT code", "energy_above_hull_meV_per_atom": 0, "magnetic_order": "none"}, "notes_on_the_results": {"notes": ["VASP then ran DD-RSH-CAM on three of the defect's structures and on the perfect cell, with the atoms held. Those are the states that were stable in r²SCAN or might become so, and the hybrid hasn't tested any other charge. The valence-band top is the perfect cell's highest level, moved by DD-RSH-CAM's own step from its k-point to the true top, and the gap of 1.1 eV is DD-RSH-CAM's by our DFT code. These values leave out spin–orbit coupling, which widens the ground state's gap by 0.05 eV. The step from the perfect cell's highest filled level to the valence-band top is 0.23 eV, by two DD-RSH-CAM runs in our DFT code on r²SCAN+rVV10's structures: the perfect supercell at its one k-point, and the crystal's own cell on a k-mesh. Having only one k-point shifts that level, usually downwards through the exact exchange, and counting the step from it cancels that error. DD-RSH-CAM's share of exact exchange falls from 100% at short range to 7% at long range, which is the inverse of the crystal's electronic permittivity, and is half way between at 0.4 Å. Where a band edge is made of d levels whose shell isn't full, DD-RSH-CAM's gap can be far too wide: by 1 to 3 eV in the monoxides from MnO to NiO (Liu et al., 2020, J. Phys.: Condens. Matter 32, 015502). In our tests it is 0.7 eV too wide in TiO₂, whose shell is empty, and in LiCoO₂, whose cobalt has no moment, it is 6.5 eV where HSE06 gives 4.2.", "A carrier is widely spread in the hybrid. In so small a cell its exchange with itself and the size correction then make its level too deep, so that isn't settled.", "A charge of −1 isn't counted, since its last carriers are probably the band's own, which only so small a cell holds near the defect.", "As the Fermi level rises through the gap, the defect's charge seems to go from +1 to 0, then −1. (+1/0) lies 0.59 eV above the valence-band top and 0.49 eV below the conduction-band bottom. (0/−1) isn't settled, and came out 0.99 eV above the valence-band top and 0.08 eV below the conduction-band bottom.", "Counting from the valence-band top, the study from r²SCAN+rVV10's energies, in HSE06's gap of 1.2 eV, has (+1/0) at 0.77 eV. That puts (+1/0) 0.45 eV below HSE06's conduction-band bottom.", "At a charge of +1, it has 3 Pt at 2.48 Å, where S had 3 Pt at 2.39 Å. At a charge of 0, with one unpaired electron and 71% of the atoms' spin on one Pt and one S, it has 3 Pt at 2.46 to 2.71 Å, where S had 3 Pt at 2.39 Å. At a charge of −1, with two unpaired electrons and 64% of the atoms' spin on three Pt and one S, it has 3 Pt at 2.49 to 2.77 Å, where S had 3 Pt at 2.39 Å, and lies 0.3 Å off the site.", "At a charge of −1 a carrier has a wide orbital, which in so small a cell gains up to 0.13 eV too much by exchange with itself, so it may be bound that much less.", "The remaining notes are on the crystal's structure and ground state.", "At its size, the gap in r²SCAN+rVV10 is typically 20 to 40% too narrow, by our tests, and can be under half the real one."]}, "run_times": {"this_property": ["Our DFT code, r²SCAN DFPT permittivity and Born charges with their ground state (3 atoms, 450 k-points, 576-point k-mesh for the field's response in a reduced basis): 3.8 min on 4 vCPUs (Intel Xeon).", "Our DFT code, RPA@r²SCAN dielectric matrix at one q-point with its ground state (3 atoms, 9 k-points, 503 empty bands, 150 eV screening cutoff): 5 s on 4 vCPUs (Intel Xeon).", "Our DFT code, DD-RSH-CAM single point, 2 runs (3 atoms, 288 k-points): 8 to 10 s each on 16 vCPUs.", "Our DFT code, DD-RSH-CAM's screened stand-in single point with band energies (3 atoms, 288 k-points, bands at 3 k-points): 17 s on 16 vCPUs (Intel Xeon).", "Our DFT code, r²SCAN single point, 2 runs (3 atoms): 2 s (240 k-points) and 7 s (864 k-points) on 4 vCPUs (Intel Xeon).", "Our DFT code, r²SCAN single point with band energies, 4 runs (3 atoms): from 2 s (384 k-points, bands at 4 k-points) to 11 s (450 k-points, bands at 232 k-points) on 4 vCPUs, summing to 23 s.", "Our DFT code, HSE06 single point with band energies (3 atoms, 288 k-points, bands at 3 k-points): 16 s on 16 vCPUs (AMD EPYC).", "Our DFT code, HSE06 single point (3 atoms, 288 k-points): 7 s on 16 vCPUs (AMD EPYC).", "Our DFT code, r²SCAN DFPT Γ-point phonons, permittivity and Born charges with their ground state (3 atoms, 450 k-points, 576-point k-mesh for the field's response in a reduced basis): 79 s on 4 vCPUs (AMD EPYC).", "pydefect, finite-size charge corrections, 18 runs: 2 to 3 s each on 4 vCPUs, summing to 43 s.", "Our DFT code, DD-RSH-CAM single point of the perfect supercell for the step to the valence-band top (54 atoms, 1 k-point): 31 s on 16 vCPUs (Intel Xeon).", "Our DFT code, DD-RSH-CAM single point with band edges for the step to the valence-band top (3 atoms, 320 k-points): 12 s on 16 vCPUs (Intel Xeon).", "Its runs, timed or not, include those on the perfect crystal, and the semilocal search for the defect's structures."]}}